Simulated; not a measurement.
{"material": "amorphous Si₁₀Ge₆Te₄₉Se₃₅", "nominal_atomic_percent": {"Ge": 6.0, "Se": 35.0, "Si": 10.0, "Te": 49.0}, "how_its_cells_were_made": "A learned potential (a NEP) cooled 6 melts of about 100 atoms (starting temperature 1200 K) at 0.7 K/ps, under 0.3 GPa, and another, PET-MAD, annealed them. VASP, in r²SCAN+rVV10 without spin, then relaxed each glass's atoms and volume at 0 K. The melts were cooled under a load, which was chosen to bring six trial glasses near their measured densities. So fast a quench leaves more disorder than a real glass has, and the composition may really crystallise or unmix.", "caution": "Some of these results are doubtful; see the notes after them.", "cell": "Number 5 of 6. One cell's values scatter about the glass's.", "atoms_in_the_cell": {"Ge": 6, "Se": 35, "Si": 10, "Te": 49}, "structure": {"method": "A learned potential's quench, last relaxed in r²SCAN+rVV10 by our DFT code.", "cubic_cell_side_angstrom": 15.04, "positions_angstrom": {"Ge": [[7.93, 3.16, 10.96], [12.68, 7.1, 8.13], [0.88, 4.17, 1.27], [14.15, 8.71, 3.05], [1.63, 13.79, 5.87], [10.66, 8.38, 2.46]], "Se": [[3.47, 13.36, 7.26], [4.47, 14.22, 3.34], [1.39, 0.78, 4.65], [10.71, 2.99, 3.08], [5.59, 4.66, 1.97], [9.76, 0.8, 5.63], [7.7, 4.04, 5.2], [1.96, 5.57, 2.85], [7.93, 5.36, 13.84], [1.3, 9.03, 2.19], [7.23, 1.39, 2.91], [12.69, 7.75, 1.41], [2.52, 2.46, 1.24], [11.75, 7.25, 10.34], [14.76, 5.97, 8.16], [1.67, 14.88, 12.25], [11.04, 12.83, 7.46], [9.56, 8.93, 0.39], [13.75, 3.33, 1.75], [1.48, 8.42, 13.36], [11.31, 5.97, 6.61], [4.14, 2.98, 4.67], [12.92, 2.45, 13.19], [9.36, 6.69, 3.52], [13.35, 10.86, 3.63], [12.82, 14.78, 3.74], [4.24, 11.0, 2.02], [1.67, 11.85, 4.51], [5.84, 11.21, 5.31], [11.41, 5.34, 14.32], [10.31, 3.63, 10.95], [9.36, 2.13, 14.32], [14.58, 13.96, 7.01], [13.27, 2.48, 5.88], [0.24, 5.25, 14.26]], "Si": [[3.52, 3.93, 2.67], [8.85, 2.31, 4.21], [7.57, 3.17, 13.35], [10.85, 3.43, 13.14], [5.7, 12.27, 3.27], [11.67, 1.53, 4.56], [6.17, 3.26, 3.7], [13.33, 4.14, 14.7], [2.83, 12.71, 2.73], [14.28, 0.5, 5.35]], "Te": [[5.56, 0.07, 12.4], [3.65, 0.3, 8.85], [14.55, 12.22, 12.78], [13.22, 14.19, 10.49], [6.78, 13.72, 14.69], [14.27, 6.89, 4.86], [6.83, 13.21, 6.63], [10.57, 10.69, 11.33], [5.13, 7.67, 0.11], [0.74, 2.33, 8.74], [7.24, 9.69, 1.12], [6.58, 5.1, 9.94], [14.12, 10.55, 9.92], [1.23, 2.28, 12.86], [10.94, 10.23, 4.26], [11.56, 0.08, 8.49], [6.03, 6.51, 12.5], [7.91, 8.46, 4.65], [1.14, 13.5, 1.09], [4.86, 6.73, 7.05], [6.77, 10.76, 12.91], [13.89, 4.11, 9.72], [5.6, 12.11, 10.62], [3.27, 13.98, 14.08], [13.99, 8.09, 11.27], [0.75, 10.34, 15.04], [9.18, 5.91, 8.12], [3.61, 7.85, 4.91], [5.37, 8.97, 8.55], [11.37, 12.13, 0.52], [2.5, 5.72, 10.51], [12.66, 10.43, 13.66], [8.59, 8.5, 7.45], [3.47, 3.82, 12.25], [5.52, 2.13, 14.32], [8.72, 12.18, 8.3], [13.31, 9.55, 7.4], [2.56, 9.37, 9.03], [2.66, 4.29, 8.17], [7.99, 1.13, 9.3], [11.09, 14.69, 12.26], [2.93, 11.49, 10.85], [3.87, 9.32, 13.21], [8.53, 8.79, 11.69], [5.78, 1.72, 7.81], [8.92, 12.65, 12.82], [7.97, 12.51, 2.21], [1.14, 8.49, 6.15], [12.31, 14.54, 14.79]]}}, "density": {"method": "The volume that VASP's r²SCAN+rVV10 gave after the learned potential's quench.", "known_error": "It was about 4% under the measured density in 32 chalcogenide glasses and films.", "g_per_cm3": 4.75}, "thermal_conductivity": {"method": "Calculated by the harmonic theory of Allen and Feldman, in r²SCAN+rVV10 without spin, by our plane-wave PAW DFT code. That relaxed the cell's atoms again at its volume, to 0.003 eV/Å, and found its force constants by perturbation theory, at 300 eV and Γ. They were interpolated to 4×4×4 wavevectors, with the long-ranged forces of the Born charges. A mode's diffusivity sums its couplings to the others by the heat flux, and we gave that sum's delta function a Gaussian's standard deviation of 0.32 meV, which is four spacings of the lower half of the modes. The modes have Bose–Einstein statistics, and the structure is frozen at every temperature. Anharmonicity, the long free paths of sound waves, any electrons' heat and a film's interfaces are left out.", "known_error": "It usually reads low, and it failed its check on changes. For about 35 chalcogenide glasses and films at room temperature, it gave a median of about 0.75 of the measured value, and 0.6 to 1.15 for eight in ten. Most bulk selenides read about 0.7, as did Ge₂Sb₂Te₅, the best-measured film, while one laboratory's films and two Te-rich glasses mostly read high. It followed the changes among bulk Ge–Ga–Se glasses, but among like tellurides it did worse than assuming none. Other temperatures are unchecked, and many such glasses soften or crystallise below 600 K.", "cautions": ["Some of these results are doubtful; see the notes after them."], "at_300_k_w_per_m_k": 0.131, "along_x_y_and_z_at_300_k_w_per_m_k": [0.198, 0.0956, 0.0999], "by_temperature_w_per_m_k": {"100 K": 0.123, "150 K": 0.127, "200 K": 0.13, "250 K": 0.131, "300 K": 0.131, "400 K": 0.132, "500 K": 0.132, "600 K": 0.132}, "notes_on_the_results": {"cautions": ["In this cell, some interpolated modes away from Γ are imaginary, and are left out."]}}, "dielectric_response": {"method": "Perturbation theory in r²SCAN+rVV10 by our DFT code, on one shifted k-point, with the ions' part from the harmonic modes at Γ. One soft mode can dominate that part in a cell.", "known_error": "These weren't checked against measurements, and defect levels in a quenched cell's gap can inflate them. In 99 chalcogenide cells the electronic constant was a median 6% above that of a method in VASP, and the static one 9%. In this cell, the program warned that the k-points may be too few for this response.", "electronic_dielectric_constant": 10.3, "static_dielectric_constant": 17.5, "mean_born_charges_e": {"Ge": 2.33, "Se": -1.32, "Si": 2.43, "Te": 0.16}}, "notes_on_the_results": {"caution": ["Some or all of this glass's cells have partly unmixed, into domains about as wide as a cell. So the values can depend on the cell's size, and needn't be a uniform glass's. "]}, "run_times": ["r²SCAN+rVV10 relaxation, perturbation theory with a field and Allen–Feldman sums in our DFT code (100 atoms): 2,849 s on 16 vCPUs (AMD EPYC)."]}